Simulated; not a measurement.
{"material": "amorphous SiO₂/largely crystalline HfO₂ with an oxide layer of 50% Be and 50% Ti", "family": "dipole layers between amorphous silica and largely crystalline hafnia", "design": {"dopant": "Ti", "codopant": "Be", "share": 50}, "added_cations_1e14_per_cm2": {"Be": 3.63, "Ti": 3.63}, "method": "Learned potentials made this structure. NEP89 quenched the two films, and PET-MAD relaxed them, and then, with every mass set to 25 u, melted the middle of the stack at 5000 K, held it at 3200 K for 4.5 ps, cooled it to 1400 K in 9 ps and then to 100 K, and relaxed it. r²SCAN at 500 eV (PAW, Γ point, dipole correction) then relaxed it for up to 12 steps, towards 0.12 eV/Å. Atoms tagged 0 stayed where the potentials put them, and those tagged 2 moved as one body. The undoped stacks' and crystalline oxides' values were calculated beforehand in the DFT code, with the same PAW files. A threshold shift is the vacuum step of a blank, which is the same stack with a layer of HfO₂, less this stack's.", "check_against_measurements": "This method missed its check: for six elements, differences between mean shifts were 0.32 V off, where 0.25 was allowed and predicting no change gives 0.44. That supports a large change's direction, and not its size. The other quantities are unchecked. No measured shift was compared for Be. Measured with Ti alone, in other stacks: about +0.25 V for 1 nm of its oxide (Maeng et al., Applied Physics Letters 96, 082905, 2010).", "limits": "There is no silicon channel, gate metal or fixed charge, and the layer was put at the interface by hand. The potentials have no explicit long-range electrostatics. PET-MAD's energies favour large dipoles more than r²SCAN's do, so it probably exaggerates differences between layers. The slab's free faces can set its gap. The melt's height is fixed by an assumed volume for each oxide, which the added thickness mostly repeats.", "note": "This is one small glass. Its step scatters from glass to glass by 0.6 to 1.2 V, depending on the layer, so only the mean of many is a prediction. A state's shares are as the DFT code divides it among the atoms, and another division would give other shares.", "zero_of_the_shifts": "The blank only adds HfO₂ to HfO₂, which should shift nothing, yet its vacuum step lies 0.26 ± 0.05 V from that of the stack with no layer, for an unknown cause. So the zero of these shifts is unsure by about that much, and those from the blank were mostly more negative than the measured ones.", "threshold_shift_of_all_cells_V": {"mean": 0.081, "standard_error": 0.068, "cells": 128, "mean_from_the_stack_with_no_layer": 0.345}, "r2SCAN": {"vacuum_step_hafnia_less_silica_eV": -0.946, "slab_gap_eV": 3.043, "highest_filled_state_shares": {"O": 0.95, "Si": 0.04, "Hf": 0.0, "Be": 0.02, "Ti": 0.0}, "lowest_empty_state_shares": {"O": 0.21, "Si": 0.0, "Hf": 0.04, "Be": 0.0, "Ti": 0.75}, "threshold_shift_V": -0.574, "largest_force_left_eV_per_angstrom": 0.063, "dopants": {"Be": {"effective_coordination_number": 3.18, "oxygen_bond_angstrom": 1.565, "share_of_its_oxygens_on_Si": 0.67, "share_of_its_oxygens_on_Hf": 0.42}, "Ti": {"effective_coordination_number": 4.46, "oxygen_bond_angstrom": 1.879, "share_of_its_oxygens_on_Si": 0.24, "share_of_its_oxygens_on_Hf": 0.82}}, "Si_O_Si_bridges": 39, "oxygens_on_one_Si": 17, "O_O_bonds": 0}, "structure_from_the_learned_potentials": {"cell_angstrom": [10.5, 10.5, 28.0], "elements": "O Si O Si O O O Si O O Si Si O O Si Si O Si O Si O O O O O O Si O O Si Si O Si O O O O O O O O O Si O Si Si Si Si O O O O O O O O Si Si O O O O Si Si O O Si O O O O Si O O Hf O Hf O O O O O O O Hf Hf O Hf O O O O O O O O O O O Hf O Hf O O O Hf Hf O Hf O Hf O O O O Hf O O O O O Hf Hf Hf O Hf O Hf O O O O O Hf Hf O Hf Hf Hf O Hf O Hf O O Be O O O Be O Ti O Be Ti Ti O Be O O O O Ti O", "tags": "10011010111001110001011000111001110010000001100101111000100010110011111012112111111111122212211122222221211122212221212122211111222121122221112211111111111111111111", "positions_angstrom": [[6.011, 8.14, 10.409], [8.084, 5.656, 6.432], [2.458, 1.23, 7.628], [0.028, 1.0, 11.987], [4.096, 6.39, 9.814], [4.621, 7.228, 5.337], [2.472, 2.968, 9.712], [8.967, 0.831, 7.017], [3.611, 7.382, 12.317], [2.67, 8.739, 14.446], [3.231, 3.561, 11.032], [7.81, 8.662, 6.634], [7.625, 8.585, 8.267], [1.114, 1.219, 13.104], [3.052, 6.506, 11.09], [6.258, 8.848, 9.069], [8.011, 5.58, 8.061], [2.859, 3.557, 5.599], [8.404, 7.239, 6.105], [8.931, 3.619, 14.337], [5.014, 1.647, 7.075], [8.858, 4.435, 12.929], [5.266, 8.333, 14.152], [6.356, 9.006, 6.002], [0.539, 3.223, 7.797], [4.599, 8.04, 7.801], [6.012, 2.852, 10.945], [9.598, 4.54, 10.199], [4.076, 10.069, 12.654], [5.016, 5.669, 5.751], [3.93, 6.607, 8.227], [9.132, 9.412, 10.352], [1.206, 7.397, 9.044], [2.578, 4.988, 11.408], [9.648, 1.973, 6.068], [4.716, 5.544, 7.329], [0.676, 0.454, 10.604], [10.43, 6.488, 8.785], [6.643, 5.344, 5.667], [5.637, 10.237, 8.59], [2.336, 6.854, 7.985], [2.965, 3.714, 7.211], [6.07, 1.26, 8.222], [7.385, 3.619, 11.003], [3.85, 8.604, 13.37], [10.417, 3.417, 6.278], [4.815, 8.59, 6.271], [6.75, 7.948, 13.514], [9.85, 0.458, 8.311], [8.169, 6.649, 10.43], [6.917, 9.593, 17.333], [3.187, 2.498, 12.277], [1.728, 7.247, 10.564], [3.967, 4.629, 5.004], [7.546, 1.38, 7.575], [0.984, 8.976, 8.876], [7.243, 1.274, 15.357], [3.644, 0.997, 6.486], [3.87, 9.921, 6.056], [9.304, 4.615, 6.047], [4.791, 3.887, 10.793], [1.226, 3.705, 5.296], [9.02, 5.851, 9.377], [8.921, 3.756, 11.438], [8.76, 9.914, 6.229], [3.258, 1.998, 5.24], [10.374, 10.02, 9.532], [3.164, 7.971, 17.349], [5.964, 2.055, 9.558], [7.884, 2.362, 14.346], [7.564, 7.608, 14.937], [2.073, 2.758, 8.163], [1.485, 7.234, 19.384], [3.298, 9.118, 21.174], [8.692, 3.788, 17.758], [8.407, 7.793, 19.409], [1.546, 8.004, 21.459], [6.713, 4.53, 17.588], [1.722, 2.663, 19.241], [8.378, 4.495, 15.629], [3.308, 1.558, 14.695], [8.267, 6.704, 17.183], [5.002, 2.704, 19.317], [1.719, 6.396, 15.67], [3.55, 1.154, 18.68], [3.336, 6.631, 18.884], [5.004, 5.354, 19.195], [10.297, 0.091, 22.562], [8.545, 4.189, 22.988], [5.044, 4.188, 22.996], [6.588, 6.621, 12.637], [8.548, 1.383, 22.937], [1.548, 9.443, 22.986], [5.828, 7.103, 17.156], [10.457, 8.089, 17.415], [4.045, 2.43, 17.127], [10.296, 9.119, 21.173], [8.545, 9.441, 22.988], [5.046, 6.631, 22.939], [3.298, 5.338, 22.564], [10.293, 1.341, 20.978], [3.298, 0.088, 22.565], [1.543, 6.632, 22.931], [8.221, 10.458, 15.211], [1.542, 1.384, 22.935], [0.042, 1.041, 18.883], [10.039, 6.696, 18.839], [10.356, 2.455, 17.437], [6.796, 0.089, 22.564], [3.299, 3.869, 21.173], [8.544, 2.753, 21.462], [8.48, 2.363, 19.262], [6.792, 3.87, 21.175], [3.298, 1.342, 20.982], [5.047, 9.44, 22.992], [1.555, 8.265, 16.009], [6.791, 6.592, 20.982], [9.038, 10.362, 18.324], [6.794, 9.12, 21.172], [1.738, 0.151, 18.619], [10.296, 6.591, 20.978], [8.545, 8.004, 21.462], [6.795, 5.338, 22.566], [8.685, 8.719, 16.563], [4.999, 7.892, 19.356], [6.774, 5.9, 15.856], [5.241, 0.048, 19.012], [5.003, 8.997, 17.591], [1.549, 4.19, 22.988], [3.297, 6.592, 20.981], [5.05, 1.382, 22.94], [7.31, 1.841, 16.943], [8.547, 6.63, 22.932], [1.834, 2.784, 14.056], [6.86, 6.372, 18.892], [10.297, 3.867, 21.173], [5.046, 8.002, 21.463], [1.548, 2.753, 21.461], [10.297, 5.338, 22.561], [9.662, 2.328, 11.619], [7.198, 0.73, 18.683], [1.984, 3.501, 16.027], [5.045, 2.752, 21.465], [6.795, 1.344, 20.981], [4.886, 4.994, 15.867], [6.926, 7.037, 11.165], [2.964, 4.886, 17.845], [10.234, 9.087, 15.166], [8.521, 5.147, 19.243], [8.642, 9.499, 11.79], [5.807, 1.852, 12.193], [4.441, 1.221, 13.222], [10.432, 3.175, 14.54], [9.436, 10.062, 14.25], [3.001, 5.081, 15.583], [4.884, 3.972, 17.943], [9.547, 10.398, 12.724], [4.241, 1.274, 15.952], [5.657, 1.08, 14.978], [3.891, 0.014, 16.873], [7.479, 9.053, 12.643], [2.821, 4.566, 13.944], [1.352, 3.685, 17.714], [0.05, 4.943, 17.825]]}, "structure_after_r2SCAN": {"cell_angstrom": [10.5, 10.5, 28.0], "elements": "O Si O Si O O O Si O O Si Si O O Si Si O Si O Si O O O O O O Si O O Si Si O Si O O O O O O O O O Si O Si Si Si Si O O O O O O O O Si Si O O O O Si Si O O Si O O O O Si O O Hf O Hf O O O O O O O Hf Hf O Hf O O O O O O O O O O O Hf O Hf O O O Hf Hf O Hf O Hf O O O O Hf O O O O O Hf Hf Hf O Hf O Hf O O O O O Hf Hf O Hf Hf Hf O Hf O Hf O O Be O O O Be O Ti O Be Ti Ti O Be O O O O Ti O", "tags": "10011010111001110001011000111001110010000001100101111000100010110011111012112111111111122212211122222221211122212221212122211111222121122221112211111111111111111111", "positions_angstrom": [[6.046, 8.128, 10.411], [8.084, 5.656, 6.432], [2.458, 1.23, 7.628], [0.125, 1.054, 11.942], [4.115, 6.413, 9.808], [4.621, 7.228, 5.337], [2.506, 2.989, 9.696], [8.967, 0.831, 7.017], [3.677, 7.434, 12.286], [2.77, 8.922, 14.33], [3.307, 3.602, 10.977], [7.81, 8.662, 6.634], [7.625, 8.585, 8.267], [1.21, 1.339, 13.045], [3.08, 6.54, 11.086], [6.26, 8.847, 9.071], [8.011, 5.58, 8.061], [2.859, 3.557, 5.599], [8.404, 7.239, 6.105], [9.122, 3.77, 14.225], [5.014, 1.647, 7.075], [8.993, 4.531, 12.796], [5.343, 8.446, 14.108], [6.356, 9.006, 6.002], [0.539, 3.223, 7.797], [4.599, 8.04, 7.801], [6.084, 2.93, 10.889], [9.667, 4.518, 10.093], [4.227, 10.133, 12.51], [5.016, 5.669, 5.751], [3.93, 6.607, 8.227], [9.161, 9.453, 10.349], [1.206, 7.398, 9.045], [2.623, 5.008, 11.384], [9.648, 1.973, 6.068], [4.716, 5.544, 7.329], [0.746, 0.481, 10.558], [10.43, 6.488, 8.785], [6.643, 5.344, 5.667], [5.637, 10.237, 8.59], [2.336, 6.854, 7.985], [2.965, 3.714, 7.211], [6.07, 1.26, 8.222], [7.455, 3.695, 10.917], [3.95, 8.705, 13.278], [10.417, 3.417, 6.278], [4.815, 8.59, 6.271], [6.849, 8.135, 13.485], [9.85, 0.458, 8.311], [8.217, 6.634, 10.438], [7.134, 9.778, 17.26], [3.308, 2.531, 12.206], [1.743, 7.257, 10.562], [3.967, 4.629, 5.004], [7.546, 1.38, 7.575], [0.984, 8.976, 8.876], [7.437, 1.43, 15.272], [3.644, 0.997, 6.486], [3.87, 9.921, 6.056], [9.304, 4.615, 6.047], [4.857, 3.954, 10.712], [1.226, 3.705, 5.296], [9.035, 5.845, 9.356], [8.998, 3.776, 11.352], [8.76, 9.914, 6.229], [3.258, 1.998, 5.24], [10.403, 10.04, 9.524], [3.41, 8.106, 17.229], [5.99, 2.051, 9.56], [8.072, 2.519, 14.257], [7.722, 7.855, 14.872], [2.073, 2.758, 8.163], [1.749, 7.355, 19.256], [3.56, 9.268, 21.045], [8.932, 3.949, 17.633], [8.667, 7.951, 19.272], [1.807, 8.154, 21.331], [6.965, 4.704, 17.451], [1.964, 2.822, 19.124], [8.608, 4.672, 15.504], [3.48, 1.634, 14.615], [8.506, 6.868, 17.052], [5.285, 2.843, 19.186], [1.973, 6.527, 15.547], [3.785, 1.316, 18.56], [3.594, 6.764, 18.756], [5.26, 5.492, 19.067], [10.558, 0.241, 22.434], [8.807, 4.338, 22.86], [5.306, 4.338, 22.867], [6.741, 6.743, 12.695], [8.809, 1.533, 22.809], [1.81, 9.592, 22.857], [6.066, 7.265, 17.043], [10.708, 8.243, 17.351], [4.298, 2.587, 16.996], [10.557, 9.268, 21.044], [8.806, 9.59, 22.86], [5.307, 6.781, 22.81], [3.559, 5.488, 22.436], [10.555, 1.491, 20.849], [3.56, 0.238, 22.436], [1.804, 6.782, 22.802], [8.436, 10.636, 15.164], [1.804, 1.534, 22.806], [0.274, 1.207, 18.758], [10.298, 6.826, 18.726], [10.597, 2.608, 17.303], [7.058, 0.239, 22.436], [3.56, 4.019, 21.045], [8.806, 2.903, 21.334], [8.74, 2.519, 19.14], [7.054, 4.019, 21.046], [3.559, 1.492, 20.854], [5.308, 9.589, 22.863], [1.771, 8.39, 15.944], [7.052, 6.742, 20.854], [9.268, 10.531, 18.203], [7.055, 9.27, 21.044], [1.968, 0.317, 18.504], [10.557, 6.741, 20.849], [8.806, 8.154, 21.333], [7.056, 5.487, 22.438], [8.919, 8.91, 16.544], [5.248, 8.034, 19.234], [7.013, 6.085, 15.715], [5.452, 0.197, 18.922], [5.236, 9.15, 17.486], [1.81, 4.34, 22.859], [3.559, 6.742, 20.852], [5.311, 1.532, 22.812], [7.51, 2.017, 16.844], [8.809, 6.78, 22.804], [2.025, 2.892, 13.968], [7.107, 6.533, 18.76], [10.559, 4.016, 21.044], [5.308, 8.151, 21.335], [1.809, 2.903, 21.332], [10.558, 5.488, 22.433], [9.7, 2.336, 11.549], [7.403, 0.908, 18.585], [2.207, 3.629, 15.91], [5.307, 2.901, 21.336], [7.056, 1.493, 20.852], [5.133, 5.159, 15.757], [7.003, 7.077, 11.185], [3.214, 5.023, 17.716], [10.445, 9.254, 15.133], [8.764, 5.298, 19.117], [8.692, 9.623, 11.778], [5.936, 1.984, 12.179], [4.595, 1.265, 13.155], [10.636, 3.367, 14.417], [9.633, 10.2, 14.227], [3.253, 5.211, 15.468], [5.157, 4.121, 17.806], [9.67, 10.445, 12.692], [4.459, 1.408, 15.854], [5.856, 1.193, 14.894], [4.103, 0.166, 16.78], [7.459, 9.261, 12.56], [3.089, 4.631, 13.845], [1.586, 3.834, 17.59], [0.288, 5.097, 17.688]]}, "run_times": ["melt and quench of 2 cells with the learned potential PET-MAD, 64 runs (164 atoms): 2,217 to 6,527 s each on 4 vCPUs (AMD EPYC, Intel Xeon).", "r²SCAN relaxation, 128 runs (164 atoms): 104 to 839 s each on 16 vCPUs (AMD EPYC, Intel Xeon).", "HSE06 single point, 4 runs (164 atoms): 380 to 562 s each on 16 vCPUs (AMD EPYC)."]}